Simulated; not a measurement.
{"formula": "Co4Ni8Pt", "space_group": "C2/m", "property": "Bader charges", "method": {"name": "r²SCAN, with Bader's analysis of the density", "program": "our DFT code", "known_error": "In our tests on over 100 crystals, our DFT code's and VASP's mean charges of an element differed by 0.01 e in the median, and by about 0.3 e at most, in perchlorates, where our DFT code's match a calculation with all the electrons."}, "notes": ["Sites are numbered by element in the order of the structure's list, and are given only where an element's atoms differ by 0.05 e or more.", "A Bader charge is not an oxidation state: in a salt it's usually smaller, and in an alloy it also counts how the atoms share the space.", "Our own script averages the atoms' charges, and gives any maximum of the density on a bond between two like atoms of a non-metal or metalloid to those atoms.", "Electrons between the atoms, as in an electride, count as an atom's unless the density has a maximum there.", "The values leave out spin–orbit coupling.", "The remaining notes are on the crystal's structure and ground state.", "r²SCAN puts the magnetic metals Cr, Fe and Co too low in energy beside many of their compounds, so one that has been made can seem unstable, most of all where that element is among its competing phases.", "r²SCAN can give a metal moments that are too large, or that the real one lacks, and can choose the wrong order."], "values": {"mean_charges_e": {"Co": 0.23, "Ni": -0.02, "Pt": -0.75}, "charges_of_unlike_sites_e": {"Co1": 0.16, "Co2": 0.31, "Ni1": -0.02, "Ni2": -0.08, "Ni3": 0.1, "Ni4": -0.1}, "mean_basin_volumes_Å3": {"Co": 10.4, "Ni": 10.7, "Pt": 16.5}}, "structure": {"cell": {"a": 7.892, "b": 3.502, "c": 10.391, "beta": 93.87}, "sites": [["Co", "4i", 0.1549, 0, 0.5368], ["Co", "4i", 0.3821, 0, 0.8376], ["Ni", "4i", 0.0791, 0, 0.7621], ["Ni", "4i", 0.2301, 0, 0.3133], ["Ni", "4i", 0.3056, 0, 0.0862], ["Ni", "4i", 0.4614, 0, 0.6136], ["Pt", "2a", 0, 0, 0]], "relaxed_in": "r²SCAN", "starting_structure": "a calculated one from the Alexandria database"}, "ground_state": {"method": "r²SCAN", "program": "our DFT code", "energy_above_hull_meV_per_atom": 34, "magnetic_order": "ferromagnetic"}, "run_times": {"this_property": ["Our DFT code, r²SCAN single point with Bader charges (13 atoms, 784 k-points, spin-polarised): 2.7 min on 16 vCPUs (Intel Xeon)."]}}